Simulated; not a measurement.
{"formula": "MoRh3", "space_group": "P6_3/mmc", "property": "plasma frequency and Fermi velocity", "method": {"name": "r²SCAN", "program": "The DFT code and BoltzTraP2 26.3.1", "known_error": "In our tests on 28 metals, its plasma frequencies missed the measured ones by 13% in the median and were mostly too high, most of all in the magnets Fe and FeSn, at 1.7 and 2.6 times the measured."}, "notes": ["BoltzTraP2 interpolated the bands from 976 irreducible k-points. The sums over the Fermi surface are at 300 K, without spin–orbit coupling. The plasma frequency is Drude's, unscreened. All electrons are taken to have one mean free path λ, which isn't calculated. Correlations that make electrons heavier are left out."], "structure": {"cell": {"a": 5.459, "c": 4.339}, "sites": [["Mo", "2c", "1/3", "2/3", 0.25], ["Rh", "6h", 0.8333, 0.6666, 0.25]], "relaxed_in": "r²SCAN", "starting_structure": "a measured one from the Crystallography Open Database"}, "values": {"plasma_frequency_eV": 4.93, "rms_fermi_velocity_1e5_m_per_s": 3.99, "resistivity_times_mean_free_path_1e-16_ohm_m2": 8.97, "lowest_plasma_frequency_eV": 4.84, "highest_plasma_frequency_eV": 5.1, "resistivity_times_mean_free_path_along_best_axis_1e-16_ohm_m2": 7.73, "resistivity_times_mean_free_path_along_worst_axis_1e-16_ohm_m2": 9.75}, "ground_state": {"method": "r²SCAN", "program": "dft", "energy_above_hull_meV_per_atom": 0, "magnetic_order": "none"}, "notes_on_the_results": {"notes": ["The plasma frequency is 4.84 eV in the ab plane and 5.10 along c, with a root mean square of 4.93.", "The resistivity times λ is 9.75 × 10⁻¹⁶ Ω m² in the ab plane and 7.73 along c, with a harmonic mean of 8.97."]}, "run_times": {"this_property": ["r²SCAN single point with band energies, 2 runs (8 atoms, 441 k-points): 8 s (bands at 72 k-points) and 15 s (bands at 152 k-points) on 4 vCPUs (AMD EPYC).", "r²SCAN single point with band energies, 5 runs (8 atoms, 441 k-points): from 6 s (bands at 320 k-points) to 23 s (bands at 976 k-points) on 16 vCPUs, summing to 66 s.", "BoltzTraP2, band interpolation and Boltzmann transport, 4 runs (8 atoms): from 7 s (9 bands, 72 irreducible k-points) to 15 s (11 bands, 976 irreducible k-points) on 4 vCPUs (AMD EPYC), summing to 39 s.", "Together these used 22 vCPU-minutes."]}}